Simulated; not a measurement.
{"formula": "Cs6HgS4", "space_group": "P6_3mc", "property": "electric field gradients and quadrupole couplings", "method": {"name": "r²SCAN+rVV10", "program": "dft", "known_error": "These runs use's own PAW data, which differ from the ground state's."}, "notes": ["The gradients are for atoms at rest. Vzz is the tensor's principal value of largest size. A coupling is the size of eQVzz/h, for the isotope's tabulated quadrupole moment Q (Stone, IAEA, INDC(NDS)-0833, 2021). A site's number counts its element's sites in the structure's order.", "Spin–orbit coupling is left out, which can move the gradients at and beside Hg. In our tests it moved some heavy elements' by next to nothing, and Bi's in Bi₂Se₃ by over half.", "We haven't compared a gradient at Hg with measurement, so the known error doesn't cover it.", "The remaining notes are on the crystal's structure and ground state.", "The gap in r²SCAN+rVV10 is typically 20 to 30% too narrow, by our tests."], "values": {"sites": {"Cs1": {"Vzz_1e21_V_per_m2": 8.74, "asymmetry": 0.55, "isotope": "133Cs", "quadrupole_coupling_size_MHz": 0.725, "highest_NQR_line_MHz": 0.151}, "Cs2": {"Vzz_1e21_V_per_m2": -9.52, "asymmetry": 0.01, "isotope": "133Cs", "quadrupole_coupling_size_MHz": 0.79, "highest_NQR_line_MHz": 0.169}, "Hg": {"Vzz_1e21_V_per_m2": 2.31, "asymmetry": 0.0, "Vzz_axis": "along c (towards a neighbouring S)", "isotope": "201Hg", "quadrupole_coupling_size_MHz": 21.6, "highest_NQR_line_MHz": 10.8}, "S1": {"Vzz_1e21_V_per_m2": 8.33, "asymmetry": 0.0, "isotope": "33S", "quadrupole_coupling_size_MHz": 14.0, "highest_NQR_line_MHz": 6.99}, "S2": {"Vzz_1e21_V_per_m2": 10.1, "asymmetry": 0.1, "isotope": "33S", "quadrupole_coupling_size_MHz": 17.0, "highest_NQR_line_MHz": 8.52}}}, "structure": {"cell": {"a": 10.733, "c": 8.271}, "sites": [["Cs", "6c", 0.1474, 0.8526, 0], ["Cs", "6c", 0.4707, 0.5293, 0.3181], ["Hg", "2b", "1/3", "2/3", 0.7002], ["S", "2b", "1/3", "2/3", 0.0203], ["S", "6c", 0.1978, 0.8022, 0.6062]], "relaxed_in": "r²SCAN+rVV10", "starting_structure": "a calculated one from the Open Quantum Materials Database"}, "ground_state": {"method": "r²SCAN+rVV10", "program": "dft", "energy_above_hull_meV_per_atom": 0, "magnetic_order": "none"}, "run_times": {"this_property": ["r²SCAN+rVV10 single point with electric field gradients (22 atoms, 80 k-points): 90 s on 4 vCPUs (Intel Xeon)."]}}